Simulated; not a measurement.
{"formula": "Sr2ZnP2", "space_group": "Cmc2_1", "property": "point defect", "of": {"defect": "C on P's site", "site": ["P", "4a", 0, 0.165, 0.7215]}, "method": {"name": "HSE06 supercell at one k-point, with the atoms held where r²SCAN+rVV10 left them after a search in PBEsol, and corrected for its size", "program": "VASP 6.6.1, with our DFT code for the band gap and the permittivities, and pydefect 0.10.1 for the correction"}, "notes": ["Charges from +1 to −1 were calculated, in a supercell of 50 atoms whose images lie 11.1 Å apart. There, at one mean-value k-point, away from Γ, VASP relaxed eleven defect structures with PBEsol, and then, with r²SCAN+rVV10, the best at each charge that the defect held. A relaxation stops, often at its first step in the second functional, once it is predicted to gain under 4 meV more in the first or 8 meV in the second, and that gain is counted. One that runs out of steps may have up to 50 meV left. The size correction (after Kumagai and Oba) uses a static permittivity of 14.3 to 18.2 by axis. Of two sites it is on the one that is lowest at a charge of −1, by 0.63 eV in PBEsol. Its other charges were started only there, and on another site its levels may differ.", "Only the nearest neighbours are listed, so longer bonds may be left out.", "The remaining notes are on the crystal's structure and ground state.", "The gap in r²SCAN+rVV10 is typically 20 to 30% too narrow, by our tests."], "values": {"host_band_gap_eV": 1.54, "stable_charges": [0, -1], "transition_levels": [{"charges": "0/-1", "above_valence_band_eV": 0.39, "below_conduction_band_eV": 1.15}]}, "structure": {"cell": {"a": 4.197, "b": 16.093, "c": 7.395}, "sites": [["Sr", "4a", 0, 0.0348, 0], ["Sr", "4a", 0, 0.2064, 0.3281], ["Zn", "4a", 0, 0.4054, 0.1412], ["P", "4a", 0, 0.165, 0.7215], ["P", "4a", 0, 0.4385, 0.7982]], "relaxed_in": "r²SCAN+rVV10", "starting_structure": "a calculated one from the Alexandria database"}, "ground_state": {"method": "r²SCAN+rVV10", "program": "our DFT code", "energy_above_hull_meV_per_atom": 0, "magnetic_order": "none"}, "notes_on_the_results": {"notes": ["VASP then ran HSE06 on three of the defect's structures and on the perfect cell, with the atoms held. Those are the states that were stable in r²SCAN or might become so, and the hybrid hasn't tested any other charge. The valence-band top is the perfect cell's highest level, moved by r²SCAN's step from its k-point to the true top, and the gap of 1.5 eV is HSE06's by our DFT code.", "As the Fermi level rises through the gap, the defect's charge goes from 0 to −1. (0/−1) lies 0.39 eV above the valence-band top and 1.15 eV below the conduction-band bottom. No positive state was found to be stable in the gap.", "Counting from the valence-band top, the study from r²SCAN+rVV10's energies, in the same gap, has (0/−1) at 0.42 eV.", "At a charge of −1, it has 2 Zn at 2.11 Å and 4 Sr at 2.76 to 2.87 Å, where P had 2 Zn at 2.46 Å and 4 Sr at 2.94 to 3.05 Å. At a charge of 0, with one unpaired electron and 73% of the atoms' spin on one C, it has 2 Zn at 2.13 Å and 4 Sr at 2.71 to 3.10 Å, where P had 2 Zn at 2.46 Å and 4 Sr at 2.94 to 3.05 Å."], "on_the_method": {"known_error": "Only two deep acceptors' levels were checked, which were 0.06 and 0.13 eV deeper than measured."}}, "run_times": {"this_property": ["Our DFT code, r²SCAN single point, 2 runs (10 atoms): 15 s (160 k-points) and 18 s (48 k-points) on 4 vCPUs (AMD EPYC).", "Our DFT code, r²SCAN single point with band energies, 2 runs (10 atoms, 48 k-points): 11 s (bands at 8 k-points) and 24 s (bands at 66 k-points) on 4 vCPUs (AMD EPYC).", "Our DFT code, HSE06 single point (10 atoms, 80 k-points): 48 s on 16 vCPUs (AMD EPYC).", "Our DFT code, r²SCAN single point with band energies (10 atoms, 80 k-points, bands at 4 k-points): 19 s on 4 vCPUs (Intel Xeon).", "Our DFT code, r²SCAN DFPT Γ-point phonons, permittivity and Born charges with their ground state (10 atoms, 120 k-points, 540-point k-mesh for the density and further k-points of its own for the field's response): 68 s on 16 vCPUs (AMD EPYC).", "pydefect, finite-size charge corrections, 17 runs: 2 to 3 s each on 4 vCPUs, summing to 39 s.", "Its runs, timed or not, include those on the perfect crystal, and the semilocal search for the defect's structures."]}}